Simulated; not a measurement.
{"property": "how strain changes a hop's barrier", "host": "zinc-blende GaSb", "formula": "GaSb", "defect": "an interstitial P", "symbol": "P_i", "method": "Plane-wave PAW DFT, in a supercell of 256 sites with one k-point away from Γ, Gaussian smearing of 0.01 eV and no symmetry, at 0 K and without vibrations, dispersion or spin–orbit coupling. The starts are the lowest form and the highest saddle of the lowest path for long-range travel that a search with elastic bands had found in r²SCAN, without strain and with an older build. r²SCAN relaxed the atoms to 0.005 eV/Å without strain, and to 0.01 at each strain of the series. The saddle, to twice those forces, came from a minimum-mode search that tested its curvature and order once but not its ends, and was mostly followed by relaxations across that mode and our own Newton steps along it. HSE06 and PBEsol each moved the atoms again, without strain. Each method has its own lattice and elastic constants, and its cutoff's middle is 450 eV in r²SCAN, 390 eV in HSE06 and 390 eV in PBEsol. Each relaxed cell was searched for lower electronic states. A strained one starts from the unstrained structure and magnetic order, so another form may come lower under strain. Dipoles come from the stress less the perfect supercell's, averaged over the defect's own symmetry. Charged formation energies have Kumagai and Oba's correction, with r²SCAN's static permittivity and its slope in the strain. Their dipoles take the band edge's own slope, in place of the program's estimated offset. A barrier is a plain difference of energies.", "known_error": "This kind missed its check against measurements. The main methods missed five measured migration volumes, all small, by 93% of their mean size on average. Only one was in a host with a gap, germanium, where r²SCAN has the right sign but over twice the size. No saddle's anisotropy was checked. A migration volume can depend on the supercell's size, mostly in oxides and Ge. In r²SCAN a larger supercell changed 13 of 77 migration volumes by over 10% and 0.5 Å³, with a median of 19% among those. Ten of them were among the 32 in oxides, and two among the five in Ge.", "definitions": "Strain and stress are positive in tension. The conventional cell's a lies along x and its b in the plane of x and y, and tensors are listed as xx, yy, zz, yz, xz and xy. The elastic dipole is minus the formation energy's slope in the strain, with the atoms' chemical potentials fixed. The relaxation volume is that energy's slope in the pressure, where 1 Å³ is 6.24 meV/GPa. It's the crystal's change of volume at a fixed number of sites. An atom's listed neighbours are only its nearest, and may leave out bonds that are over about a tenth longer. A charged defect's values depend on where its electrons go, and have the Fermi level tied to the valence band's top unless they name the conduction band. Where a strain splits either edge, dipoles and slopes take its mean. The barrier is the saddle's energy over the lowest form's, which needn't lie beside it, and leaves out the defect's formation. The migration dipole is the saddle's less the mean over the lowest form's orientations, and a positive migration volume means that pressure raises the barrier. Under biaxial strain the crystal is a film on the named plane with a free face, and under uniaxial stress a bar along the named direction with free sides, both by linear elasticity. Slopes are for the printed orientation under each equivalent plane or direction. The series takes at each sign the one that lowers the energy most, as if the defect could turn, and does so for the form and the saddle separately, so it gives the easiest copy of this hop, which needn't be enough for long-range travel. The barrier's slopes hold only while a strain splits the lowest form's orientations by less than kT.", "notes": ["Another saddle on the path lay within 0.15 eV of this one, and could become the highest under strain.", "This charge needn't be the stable one at a given Fermi level."], "host_crystal": {"space_group": "F-43m", "a_b_c_Å": {"r²SCAN": [6.132, 6.132, 6.132], "HSE06": [6.141, 6.141, 6.141], "PBEsol": [6.111, 6.111, 6.111]}, "volume_per_atom_Å3": {"r²SCAN": 28.82, "HSE06": 28.94, "PBEsol": 28.53}, "bulk_modulus_GPa": {"r²SCAN": 54, "HSE06": 54, "PBEsol": 48}, "elastic_constants_in_r²SCAN_GPa": {"C11": 87, "C12": 37, "C44": 44}, "band_gap_eV": {"r²SCAN": 0.42, "HSE06": 0.73}, "gap_under_pressure_meV_per_GPa": {"r²SCAN": 141.1, "HSE06": 153.1}}, "lowest_form": {"charge": 1, "net_spin_μB": 0, "structure_in_r²SCAN": {"point_group_within_0.04_Å": "m", "in_words": "One P lies between the sites, with 1 Ga at 2.26 Å and 2 Sb at 2.53 Å. One Ga has 1 P at 2.26 Å and 2 Sb at 2.56 to 2.57 Å, and lies 0.82 Å from a site of Ga, which in the perfect crystal has 4 neighbours at a mean 2.65 Å. The host's other largest moves are Sb by 0.50 Å, Sb by 0.34 Å and Sb by 0.34 Å.", "nearest_atoms_Å": ["Ga 1.06 -0.27 0.27", "P -1.06 0.27 -0.27", "Sb -1.60 -2.02 -1.21", "Sb -1.60 1.21 2.02", "Sb 2.22 1.34 -1.34", "Sb 1.94 -1.98 1.98"]}, "Bader_charges_and_volumes_in_r²SCAN": "P -0.68 e and 25.6 Å³; Ga +0.48 e and 21.7 Å³; the perfect host's Ga +0.38 e and 20.9 Å³; the perfect host's Sb -0.38 e and 36.8 Å³", "elastic_dipole_eV": {"r²SCAN": [15.9, 6.9, 6.9, -1.5, -1.3, 1.3], "HSE06": [15.6, 6.4, 6.4, -1.6, -1.3, 1.3]}, "relaxation_volume_Å3": {"r²SCAN": 29.6, "HSE06": 28.3}, "relaxation_volume_with_the_Fermi_level_at_the_conduction_band_Å3": {"r²SCAN": 52.3, "HSE06": 52.8}}, "saddle": {"charge": 1, "net_spin_μB": 0, "structure_in_r²SCAN": {"point_group_within_0.04_Å": "m", "in_words": "One P lies between the sites, with 1 Ga at 2.22 Å and 1 Sb at 2.48 Å. One Ga has 1 P at 2.22 Å, 1 Sb at 2.55 Å and 2 Sb at 2.75 Å, and lies 0.74 Å from a site of Ga, which in the perfect crystal has 4 neighbours at a mean 2.65 Å. The host's other largest moves are Sb by 0.60 Å and Ga by 0.32 Å.", "nearest_atoms_Å": ["Ga 0.07 0.78 -0.78", "P -0.07 -0.78 0.78", "Sb 2.12 -1.62 1.62", "Sb 1.94 2.00 -2.00", "Sb -1.38 -1.24 -1.95", "Sb -1.38 1.95 1.24", "Ga 0.33 -3.01 3.01"]}, "Bader_charges_and_volumes_in_r²SCAN": "P -0.55 e and 26.2 Å³; Ga +0.43 e and 21.1 Å³", "elastic_dipole_eV": {"r²SCAN": [8.7, 10.6, 10.6, -5.3, 1.7, -1.7], "HSE06": [8.2, 10.3, 10.3, -5.0, 1.5, -1.5]}, "relaxation_volume_Å3": {"r²SCAN": 29.8, "HSE06": 28.7}, "relaxation_volume_with_the_Fermi_level_at_the_conduction_band_Å3": {"r²SCAN": 52.4, "HSE06": 53.2}}, "hop": {"largest_moves_between_its_ends": "Ga by (0.0, -0.9, -0.9) Å and P by (0.0, 0.7, 0.7) Å", "barrier_eV": {"r²SCAN": 0.63, "HSE06": 0.71, "PBEsol": 0.54}, "migration_dipole_eV": {"r²SCAN": [-1.2, 0.7, 0.7, -5.3, 1.7, -1.7], "HSE06": [-1.3, 0.8, 0.8, -5.0, 1.5, -1.5], "PBEsol": [-0.7, 0.7, 0.7, -4.8, 1.6, -1.6]}, "migration_volume_Å3": {"r²SCAN": 0.1, "HSE06": 0.4, "PBEsol": 0.8}, "slopes_of_the_barrier": {"meV_per_%_of_biaxial_strain": {"(0 0 1), (0 1 0)": {"r²SCAN": 11, "HSE06": 12, "PBEsol": 7}, "(1 0 0)": {"r²SCAN": -23, "HSE06": -28, "PBEsol": -21}}, "meV_per_%_of_strain_under_uniaxial_stress": {"[1 1 0], [1 0 -1]": {"r²SCAN": 23, "HSE06": 21, "PBEsol": 20}, "[1 -1 0], [1 0 1]": {"r²SCAN": -13, "HSE06": -10, "PBEsol": -14}, "[0 1 1]": {"r²SCAN": 43, "HSE06": 38, "PBEsol": 41}, "[0 1 -1]": {"r²SCAN": -66, "HSE06": -65, "PBEsol": -60}}}, "classical_rates_with_an_assumed_prefactor_of_1e13_per_s": {"at_400_°C": {"log10_of_hops_per_s": {"r²SCAN": 8.2, "HSE06": 7.7, "PBEsol": 9.0}, "factor_at_1_GPa_of_pressure": {"r²SCAN": 0.99, "HSE06": 0.96, "PBEsol": 0.92}, "range_of_the_methods_in_decades": 1.3}}}, "agreement_of_the_methods": "Each of the defect's volumes and slopes has 2 to 3 methods. Of the 11 that aren't close to zero, they agree on every sign, and their range is a median 12% of the largest size.", "series_in_r²SCAN": {"hydrostatic_pressure": {"volume_change_%": [-1.5, 0.0, 1.5], "pressure_GPa": [0.83, 0.0, -0.77], "lowest_form": {"mean_distance_from_P_to_its_1_nearest_Ga_Å": [2.255, 2.258, 2.262]}, "saddle": {"mean_distance_from_P_to_its_1_nearest_Ga_Å": [2.218, 2.22, 2.222]}, "barrier_eV": [0.636, 0.635, 0.634]}, "biaxial_strain_on_(0 0 1)_unless_another_is_named": {"strain_%": [-2.0, -1.0, 0.0, 1.0, 2.0], "stress_GPa": [-1.99, -0.96, 0.0, 0.89, 1.71], "volume_change_per_unit_strain": 1.15, "lowest_form": {"plane": ["(1 0 0)", "(1 0 0)", null, "(0 0 1)", "(0 0 1)"], "mean_distance_from_P_to_its_1_nearest_Ga_Å": [2.256, 2.258, 2.258, 2.262, 2.265]}, "saddle": {"plane": ["(0 0 1)", "(0 0 1)", null, "(1 0 0)", "(1 0 0)"], "mean_distance_from_P_to_its_1_nearest_Ga_Å": [2.219, 2.219, 2.22, 2.223, 2.225]}, "barrier_eV": [0.856, 0.74, 0.635, 0.667, 0.697]}, "uniaxial_stress_along_[1 1 0]_unless_another_is_named": {"strain_%": [-1.0, 0.0, 1.0], "stress_GPa": [-0.92, 0.0, 0.87], "volume_change_per_unit_strain": 0.56, "lowest_form": {"direction": ["[0 1 1]", null, "[1 1 0]"], "mean_distance_from_P_to_its_1_nearest_Ga_Å": [2.257, 2.258, 2.259]}, "saddle": {"direction": ["[0 1 1]", null, "[0 1 -1]"], "mean_distance_from_P_to_its_1_nearest_Ga_Å": [2.221, 2.22, 2.223]}, "barrier_eV": [0.659, 0.635, 0.614]}}, "run_times": ["r²SCAN relaxation and search for lower states of the perfect supercell, in the DFT code (256 atoms): 336 s on 32 vCPUs (Intel Xeon).", "r²SCAN relaxation and search for lower states, in the DFT code (257 atoms): 723 s on 32 vCPUs (AMD EPYC 9755).", "r²SCAN relaxations and searches for lower states under strain of the perfect supercell, in the DFT code, 6 runs (256 atoms): 1,052 to 2,078 s each on 32 vCPUs (AMD EPYC 9755).", "r²SCAN relaxations and searches for lower states under strain, in the DFT code (257 atoms): 4,630 s on 32 vCPUs (Intel Xeon 6975P-C).", "r²SCAN saddle search and search for lower states, in the DFT code (257 atoms): 4,192 s on 32 vCPUs (AMD EPYC 9755).", "r²SCAN saddle searches and searches for lower states under strain, in the DFT code (257 atoms): 10,752 s on 32 vCPUs (Intel Xeon 6975P-C).", "HSE06 relaxation and search for lower states of the perfect supercell, in the DFT code (256 atoms): 101 s on one H100.", "HSE06 relaxation and search for lower states, in the DFT code (257 atoms): 104 s on one H100.", "HSE06 saddle search and search for lower states, in the DFT code (257 atoms): 119 s on one H100.", "PBEsol relaxation and search for lower states of the perfect supercell, in the DFT code (256 atoms): 371 s on 32 vCPUs (AMD EPYC 9755).", "PBEsol relaxation and search for lower states, in the DFT code (257 atoms): 525 s on 32 vCPUs (AMD EPYC 9755).", "PBEsol saddle search and search for lower states, in the DFT code (257 atoms): 643 s on 32 vCPUs (AMD EPYC 9755)."]}